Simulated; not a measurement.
{"formula": "CoSn(SO4)2", "space_group": "P-1", "property": "infrared spectrum", "method": {"name": "r²SCAN+U (U = 2.3 eV on Co), from the harmonic vibrations at Γ and the Born charges, with those charges from Berry phases, and with the electronic permittivity in HSE06", "program": "dft", "known_error": "In our tests of r²SCAN on 200 measured infrared and Raman lines of 41 crystals, half of the frequencies were within 1.6% and nine in ten within 7%, soft ones worst, but no intensity was compared with a measurement; none of those tests was on a magnet."}, "notes": ["In our tests HSE06's electronic permittivity was 5% below the measured one in MnO, and 7 to 25% below PBEsol+U's in four oxides.", "By symmetry, the optical modes are 15Ag, seen in Raman spectra alone; and 18Au, seen in infrared spectra alone.", "Only a few kinds of bond are examined in naming a mode's motion, so it may also stretch others.", "The lines are at their harmonic, transverse frequencies, and a negative one is imaginary. Stability away from Γ wasn't calculated. Intensities are areas, averaged over directions and for a mole of the formula as it's written. A relative one has the largest as 100, and is null where symmetry forbids the line. Only the main shares of the kinetic energy are given.", "The values leave out spin–orbit coupling.", "The remaining notes are on the crystal's structure and ground state.", "The crystal's structure is within 0.1 Å of space group C2/m.", "In our tests on oxides, the gap in r²SCAN with a U missed measured ones by 0.5 eV on average, and was about as often too wide as too narrow.", "r²SCAN+U can choose the wrong magnetic order, or give one to a crystal that really has none.", "With a U, an order of the d orbitals can distort a crystal far more than it really does."], "caution": "Some of these results are doubtful; see the notes after them.", "values": {"infrared_active_lines": 18, "strongest_line_cm-1": 1006, "its_intensity_km_per_mol": 2865, "total_intensity_km_per_mol": 9517, "highest_polar_longitudinal_frequency_cm-1": 1255, "lines": [{"frequency_cm-1": -14, "symmetry": "Au", "relative_intensity": 4, "raman_active": false, "kinetic_energy": "O 46%, Sn 45%"}, {"frequency_cm-1": 29, "symmetry": "Au", "relative_intensity": 6, "raman_active": false, "kinetic_energy": "Sn 64%, O 22%"}, {"frequency_cm-1": 84, "symmetry": "Au", "relative_intensity": 1, "raman_active": false, "kinetic_energy": "O 57%, Sn 23%, Co 20%", "motion": "turns SO₄ groups"}, {"frequency_cm-1": 101, "symmetry": "Ag", "relative_intensity": null, "raman_active": true, "kinetic_energy": "O 100%", "motion": "turns SO₄ groups"}, {"frequency_cm-1": 113, "symmetry": "Au", "relative_intensity": 13, "raman_active": false, "kinetic_energy": "Sn 61%, O 26%"}, {"frequency_cm-1": 129, "symmetry": "Ag", "relative_intensity": null, "raman_active": true, "kinetic_energy": "O 79%, S 21%", "motion": "shifts SO₄ groups"}, {"frequency_cm-1": 141, "symmetry": "Au", "relative_intensity": 3, "raman_active": false, "kinetic_energy": "O 81%, Co 18%", "motion": "turns SO₄ groups"}, {"frequency_cm-1": 147, "symmetry": "Ag", "relative_intensity": null, "raman_active": true, "kinetic_energy": "O 68%, S 32%", "motion": "shifts SO₄ groups"}, {"frequency_cm-1": 152, "symmetry": "Au", "relative_intensity": 10, "raman_active": false, "kinetic_energy": "O 76%, Co 20%", "motion": "turns SO₄ groups"}, {"frequency_cm-1": 154, "symmetry": "Ag", "relative_intensity": null, "raman_active": true, "kinetic_energy": "O 74%, S 26%", "motion": "shifts SO₄ groups"}, {"frequency_cm-1": 204, "symmetry": "Au", "relative_intensity": 7, "raman_active": false, "kinetic_energy": "O 56%, Co 41%", "motion": "stretches Co–O"}, {"frequency_cm-1": 226, "symmetry": "Ag", "relative_intensity": null, "raman_active": true, "kinetic_energy": "O 97%", "motion": "turns SO₄ groups"}, {"frequency_cm-1": 229, "symmetry": "Au", "relative_intensity": 5, "raman_active": false, "kinetic_energy": "Co 76%, O 15%"}, {"frequency_cm-1": 290, "symmetry": "Ag", "relative_intensity": null, "raman_active": true, "kinetic_energy": "O 84%, S 16%", "motion": "turns SO₄ groups"}, {"frequency_cm-1": 300, "symmetry": "Au", "relative_intensity": 9, "raman_active": false, "kinetic_energy": "Co 61%, O 33%", "motion": "stretches Co–O"}, {"frequency_cm-1": 429, "symmetry": "Ag", "relative_intensity": null, "raman_active": true, "kinetic_energy": "O 100%", "motion": "bends SO₄ groups"}, {"frequency_cm-1": 430, "symmetry": "Au", "relative_intensity": 4, "raman_active": false, "kinetic_energy": "O 98%", "motion": "bends SO₄ groups"}, {"frequency_cm-1": 456, "symmetry": "Au", "relative_intensity": 1, "raman_active": false, "kinetic_energy": "O 100%", "motion": "bends SO₄ groups"}, {"frequency_cm-1": 474, "symmetry": "Ag", "relative_intensity": null, "raman_active": true, "kinetic_energy": "O 100%", "motion": "bends SO₄ groups"}, {"frequency_cm-1": 578, "symmetry": "Au", "relative_intensity": 4, "raman_active": false, "kinetic_energy": "O 76%, S 24%", "motion": "bends SO₄ groups"}, {"frequency_cm-1": 582, "symmetry": "Ag", "relative_intensity": null, "raman_active": true, "kinetic_energy": "O 75%, S 25%", "motion": "bends SO₄ groups"}, {"frequency_cm-1": 587, "symmetry": "Au", "relative_intensity": 6, "raman_active": false, "kinetic_energy": "O 69%, S 29%", "motion": "bends SO₄ groups"}, {"frequency_cm-1": 588, "symmetry": "Ag", "relative_intensity": null, "raman_active": true, "kinetic_energy": "O 73%, S 27%", "motion": "bends SO₄ groups"}, {"frequency_cm-1": 644, "symmetry": "Au", "relative_intensity": 11, "raman_active": false, "kinetic_energy": "O 74%, S 25%", "motion": "bends SO₄ groups"}, {"frequency_cm-1": 661, "symmetry": "Ag", "relative_intensity": null, "raman_active": true, "kinetic_energy": "O 83%, S 17%", "motion": "bends SO₄ groups"}, {"frequency_cm-1": 976, "symmetry": "Au", "relative_intensity": 12, "raman_active": false, "kinetic_energy": "O 92%", "motion": "stretches S–O"}, {"frequency_cm-1": 983, "symmetry": "Ag", "relative_intensity": null, "raman_active": true, "kinetic_energy": "O 87%", "motion": "stretches S–O"}, {"frequency_cm-1": 1005, "symmetry": "Ag", "relative_intensity": null, "raman_active": true, "kinetic_energy": "O 63%, S 37%", "motion": "stretches S–O antisymmetrically"}, {"frequency_cm-1": 1006, "symmetry": "Au", "relative_intensity": 100, "raman_active": false, "kinetic_energy": "O 57%, S 43%", "motion": "stretches S–O antisymmetrically"}, {"frequency_cm-1": 1047, "symmetry": "Au", "relative_intensity": 70, "raman_active": false, "kinetic_energy": "O 58%, S 41%", "motion": "stretches S–O antisymmetrically"}, {"frequency_cm-1": 1074, "symmetry": "Ag", "relative_intensity": null, "raman_active": true, "kinetic_energy": "O 61%, S 39%", "motion": "stretches S–O antisymmetrically"}, {"frequency_cm-1": 1166, "symmetry": "Au", "relative_intensity": 66, "raman_active": false, "kinetic_energy": "O 61%, S 39%", "motion": "stretches S–O antisymmetrically"}, {"frequency_cm-1": 1218, "symmetry": "Ag", "relative_intensity": null, "raman_active": true, "kinetic_energy": "O 57%, S 43%", "motion": "stretches S–O antisymmetrically"}]}, "structure": {"cell": {"a": 4.807, "b": 4.83, "c": 7.403, "alpha": 87.06, "beta": 86.69, "gamma": 65.9}, "sites": [["Co", "1a", 0, 0, 0], ["Sn", "1b", 0, 0, 0.5], ["S", "2i", 0.3674, 0.3687, 0.7787], ["O", "2i", 0.237, 0.7078, 0.7876], ["O", "2i", 0.2472, 0.2459, 0.9327], ["O", "2i", 0.2934, 0.7509, 0.2123], ["O", "2i", 0.2984, 0.2942, 0.6001]], "relaxed_in": "r²SCAN+U (U = 2.3 eV on Co)", "starting_structure": "a calculated one from the Alexandria database"}, "ground_state": {"method": "r²SCAN+U", "program": "dft", "energy_above_hull_meV_per_atom": 49, "magnetic_order": "antiferromagnetic"}, "notes_on_the_results": {"notes": ["The Born charges, as means over directions and each element's atoms, are 2.53 for Co, 3.53 for Sn, 4.06 for S and −1.77 for O. A line's dipole needn't follow from the mean Born charges, since their principal values run from −3.20 to −0.83 for O.", "The lowest vibration at Γ, at 14i cm⁻¹, is too near zero to tell whether the crystal would distort.", "The remaining notes are on the crystal's structure and ground state.", "The crystal's relaxation began in space group C2/m with 12 atoms in the primitive cell, and didn't keep that symmetry."]}, "run_times": {"this_property": ["r²SCAN+U finite-difference Γ-point phonons with their ground state (24 atoms, 45 k-points, spin-polarised): 21 min on 16 vCPUs (Intel Xeon).", "r²SCAN+U single point with Berry-phase polarisation, 37 runs (24 atoms, 45 k-points, spin-polarised): 16 to 90 s each on 16 vCPUs (Intel Xeon), summing to 32 min.", "HSE06 single point (24 atoms, 12 k-points, spin-polarised): 9.2 min on 16 vCPUs (Intel Xeon).", "HSE06 DFPT permittivity and Born charges with their ground state (24 atoms, 12 k-points, further k-points of its own for the field's response, spin-polarised): 4.2 min on 32 vCPUs (Intel Xeon).", "Together these used 19 vCPU-hours."]}}